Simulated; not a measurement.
{"material": "amorphous SiO₂/largely crystalline HfO₂ with an oxide layer of 75% Mg and 25% Ge", "family": "dipole layers between amorphous silica and largely crystalline hafnia", "design": {"dopant": "Ge", "codopant": "Mg", "share": 75}, "added_cations_1e14_per_cm2": {"Ge": 1.81, "Mg": 5.44}, "method": "Learned potentials made this structure. NEP89 quenched the two films, and PET-MAD relaxed them, and then, with every mass set to 25 u, melted the middle of the stack at 5000 K, held it at 3200 K for 4.5 ps, cooled it to 1400 K in 9 ps and then to 100 K, and relaxed it. r²SCAN at 500 eV (PAW, Γ point, dipole correction) then relaxed it for up to 12 steps, towards 0.12 eV/Å. Atoms tagged 0 stayed where the potentials put them, and those tagged 2 moved as one body. The undoped stacks' and crystalline oxides' values were calculated beforehand in the DFT code, with the same PAW files. A threshold shift is the vacuum step of a blank, which is the same stack with a layer of HfO₂, less this stack's.", "check_against_measurements": "This method missed its check: for six elements, differences between mean shifts were 0.32 V off, where 0.25 was allowed and predicting no change gives 0.44. That supports a large change's direction, and not its size. The other quantities are unchecked. No measured shift was compared for Ge.", "limits": "There is no silicon channel, gate metal or fixed charge, and the layer was put at the interface by hand. The potentials have no explicit long-range electrostatics. PET-MAD's energies favour large dipoles more than r²SCAN's do, so it probably exaggerates differences between layers. The slab's free faces can set its gap. The melt's height is fixed by an assumed volume for each oxide, which the added thickness mostly repeats.", "note": "This is one small glass. Its step scatters from glass to glass by 0.6 to 1.2 V, depending on the layer, so only the mean of many is a prediction. A state's shares are as the DFT code divides it among the atoms, and another division would give other shares.", "zero_of_the_shifts": "The blank only adds HfO₂ to HfO₂, which should shift nothing, yet its vacuum step lies 0.26 ± 0.05 V from that of the stack with no layer, for an unknown cause. So the zero of these shifts is unsure by about that much, and those from the blank were mostly more negative than the measured ones.", "threshold_shift_of_all_cells_V": {"mean": -0.305, "standard_error": 0.086, "cells": 127, "mean_from_the_stack_with_no_layer": -0.042}, "r2SCAN": {"vacuum_step_hafnia_less_silica_eV": -1.52, "slab_gap_eV": 3.424, "highest_filled_state_shares": {"Si": 0.0, "O": 0.95, "Hf": 0.04, "Mg": 0.01, "Ge": 0.0}, "lowest_empty_state_shares": {"Si": 0.0, "O": 0.5, "Hf": 0.5, "Mg": 0.0, "Ge": 0.0}, "threshold_shift_V": 0.359, "largest_force_left_eV_per_angstrom": 0.098, "dopants": {"Ge": {"effective_coordination_number": 3.96, "oxygen_bond_angstrom": 1.759, "share_of_its_oxygens_on_Si": 0.0, "share_of_its_oxygens_on_Hf": 1.0}, "Mg": {"effective_coordination_number": 3.92, "oxygen_bond_angstrom": 2.0, "share_of_its_oxygens_on_Si": 0.75, "share_of_its_oxygens_on_Hf": 0.5}}, "Si_O_Si_bridges": 39, "oxygens_on_one_Si": 18, "O_O_bonds": 0}, "structure_from_the_learned_potentials": {"cell_angstrom": [10.5, 10.5, 29.0], "elements": "Si Si O O Si O Si O Si Si O O O O O O Si O O Si O O Si O O O O O Si O O O O Si O O Si Si O O Si O Si Si O O Si Si O O O O O O Si O O O O O O O Si O O Si O Si Si O O Si O O O O O O Hf O Hf O O O Hf O O O O O O O Hf O O Hf O O O Hf O Hf Hf Hf Hf O Hf O Hf Hf O Hf O O O O O Hf O O Hf Hf O O Hf Hf O O O O O O O O O Hf Hf O O O Hf O Hf Hf O Mg Mg O O Mg Ge O O Ge O O O O Mg Mg O Mg", "tags": "010100001110000111011110010011111110011000011100010101100011100111101110222111122111211111221222111121221221211221212112212121111211122211211112111111111111111111", "positions_angstrom": [[4.026, 0.804, 6.335], [8.815, 2.447, 11.725], [7.85, 9.579, 5.489], [8.047, 6.614, 10.228], [6.425, 9.243, 6.247], [7.815, 1.216, 8.703], [9.622, 6.257, 6.164], [5.628, 2.714, 8.982], [4.64, 8.071, 10.48], [1.045, 1.57, 11.204], [0.908, 5.676, 12.287], [0.784, 2.546, 5.644], [5.471, 4.987, 5.695], [0.204, 5.222, 5.464], [9.85, 6.064, 7.783], [3.603, 7.688, 9.291], [6.797, 1.931, 9.741], [1.775, 9.544, 9.275], [6.724, 6.075, 7.756], [6.698, 6.431, 9.308], [0.061, 4.508, 10.021], [3.645, 4.118, 10.449], [0.33, 4.318, 11.607], [9.876, 7.841, 5.817], [8.093, 5.905, 5.655], [6.026, 7.851, 9.674], [2.8, 4.302, 5.583], [1.184, 4.244, 7.657], [4.646, 5.275, 14.422], [6.164, 0.767, 10.632], [1.312, 6.63, 9.126], [2.015, 1.625, 9.861], [6.207, 1.817, 14.891], [4.757, 4.105, 9.308], [5.891, 5.167, 9.921], [3.598, 0.368, 7.868], [8.024, 10.09, 8.612], [2.05, 7.987, 9.701], [4.698, 7.037, 11.719], [4.524, 2.376, 6.179], [1.084, 0.961, 5.947], [5.212, 10.276, 5.863], [9.383, 9.387, 6.059], [8.387, 8.064, 11.03], [9.455, 3.845, 12.287], [9.974, 1.739, 10.815], [1.238, 4.073, 6.045], [2.177, 0.593, 8.657], [4.113, 4.438, 7.836], [4.221, 1.408, 12.459], [6.049, 7.687, 5.848], [4.334, 9.582, 11.005], [2.629, 0.649, 5.467], [8.322, 9.356, 10.04], [5.152, 0.267, 11.764], [6.734, 9.429, 7.849], [9.28, 9.691, 7.664], [1.032, 0.646, 7.535], [7.62, 2.901, 10.735], [1.427, 3.105, 11.852], [2.102, 7.826, 11.316], [10.432, 10.447, 5.366], [4.257, 4.004, 6.278], [9.122, 6.256, 13.478], [8.86, 2.83, 18.91], [10.433, 6.971, 12.857], [9.908, 7.851, 11.571], [0.467, 5.274, 8.677], [1.35, 0.996, 15.738], [6.225, 5.65, 14.092], [1.268, 9.862, 15.674], [6.55, 6.152, 6.162], [5.388, 9.721, 22.822], [7.854, 8.302, 21.48], [2.838, 9.845, 22.936], [10.368, 1.575, 15.411], [7.467, 1.185, 17.089], [0.086, 1.124, 20.868], [8.566, 5.448, 15.24], [10.361, 9.873, 22.978], [9.69, 1.298, 22.626], [10.273, 5.545, 18.192], [0.174, 8.115, 20.979], [10.469, 4.935, 15.581], [9.457, 4.636, 22.493], [3.803, 6.55, 14.993], [1.117, 7.337, 16.521], [7.314, 10.373, 19.346], [3.357, 9.442, 14.07], [0.014, 4.702, 20.759], [2.949, 6.502, 22.863], [7.878, 4.45, 21.309], [3.13, 0.996, 18.706], [0.453, 2.961, 22.772], [8.322, 6.328, 22.953], [6.609, 9.906, 21.252], [2.073, 9.886, 19.285], [3.81, 4.745, 13.13], [5.167, 5.026, 20.771], [9.956, 8.816, 16.035], [5.417, 1.246, 21.017], [3.641, 8.211, 19.039], [4.093, 8.184, 22.374], [1.783, 2.957, 21.246], [4.581, 0.584, 14.568], [2.606, 8.212, 20.96], [1.494, 9.908, 21.329], [7.092, 5.249, 16.947], [4.145, 0.998, 22.626], [6.185, 3.124, 16.501], [6.671, 8.275, 17.683], [9.515, 7.977, 22.53], [0.262, 6.388, 22.834], [5.208, 8.168, 20.638], [2.683, 4.75, 21.019], [4.56, 1.294, 16.932], [5.67, 1.688, 23.634], [8.798, 0.834, 18.587], [5.739, 9.693, 15.529], [8.54, 2.908, 23.334], [6.819, 6.276, 21.436], [8.99, 4.701, 19.297], [7.928, 0.818, 21.905], [5.066, 3.658, 18.11], [4.212, 4.885, 22.528], [8.394, 1.471, 14.936], [8.386, 1.578, 12.98], [4.639, 10.129, 18.99], [2.444, 6.504, 19.274], [3.369, 2.962, 22.697], [9.724, 9.91, 17.649], [2.394, 4.693, 17.219], [2.709, 2.906, 19.358], [5.441, 6.714, 22.81], [2.623, 1.094, 21.105], [1.576, 6.412, 21.265], [3.694, 4.782, 19.002], [5.872, 10.252, 13.087], [5.901, 4.241, 23.314], [3.629, 8.703, 17.113], [2.744, 8.166, 15.47], [8.048, 3.437, 15.564], [5.966, 10.14, 17.449], [6.73, 2.755, 22.395], [8.624, 9.889, 14.934], [7.043, 9.086, 14.043], [6.436, 6.379, 12.315], [1.811, 1.51, 17.247], [1.334, 0.423, 12.198], [3.46, 3.136, 12.115], [0.924, 5.612, 16.873], [0.822, 7.906, 13.836], [7.391, 8.101, 12.303], [6.522, 6.59, 17.945], [8.78, 7.226, 16.065], [4.654, 4.011, 15.486], [2.647, 1.621, 14.91], [4.816, 6.472, 18.383], [1.967, 9.237, 12.659], [3.026, 6.039, 11.828], [7.502, 6.176, 19.422], [3.102, 3.02, 16.343]]}, "structure_after_r2SCAN": {"cell_angstrom": [10.5, 10.5, 29.0], "elements": "Si Si O O Si O Si O Si Si O O O O O O Si O O Si O O Si O O O O O Si O O O O Si O O Si Si O O Si O Si Si O O Si Si O O O O O O Si O O O O O O O Si O O Si O Si Si O O Si O O O O O O Hf O Hf O O O Hf O O O O O O O Hf O O Hf O O O Hf O Hf Hf Hf Hf O Hf O Hf Hf O Hf O O O O O Hf O O Hf Hf O O Hf Hf O O O O O O O O O Hf Hf O O O Hf O Hf Hf O Mg Mg O O Mg Ge O O Ge O O O O Mg Mg O Mg", "tags": "010100001110000111011110010011111110011000011100010101100011100111101110222111122111211111221222111121221221211221212112212121111211122211211112111111111111111111", "positions_angstrom": [[4.026, 0.804, 6.335], [8.804, 2.377, 11.723], [7.85, 9.579, 5.489], [8.088, 6.599, 10.176], [6.425, 9.243, 6.247], [7.815, 1.216, 8.703], [9.622, 6.257, 6.164], [5.628, 2.714, 8.982], [4.639, 8.028, 10.457], [1.026, 1.519, 11.199], [0.899, 5.616, 12.258], [0.784, 2.546, 5.644], [5.471, 4.987, 5.695], [0.204, 5.222, 5.464], [9.85, 6.064, 7.783], [3.613, 7.657, 9.254], [6.781, 1.908, 9.737], [1.786, 9.528, 9.263], [6.724, 6.075, 7.756], [6.718, 6.412, 9.302], [0.047, 4.481, 10.008], [3.642, 4.123, 10.433], [0.315, 4.257, 11.59], [9.876, 7.841, 5.817], [8.093, 5.905, 5.655], [6.038, 7.823, 9.676], [2.8, 4.302, 5.583], [1.184, 4.244, 7.657], [4.632, 5.163, 14.387], [6.134, 0.729, 10.594], [1.321, 6.608, 9.122], [2.017, 1.603, 9.876], [6.175, 1.693, 14.853], [4.765, 4.103, 9.297], [5.909, 5.148, 9.917], [3.598, 0.368, 7.868], [8.024, 10.09, 8.612], [2.066, 7.968, 9.677], [4.696, 6.984, 11.688], [4.524, 2.376, 6.179], [1.084, 0.961, 5.947], [5.212, 10.276, 5.863], [9.383, 9.387, 6.059], [8.395, 8.034, 11.006], [9.45, 3.772, 12.284], [9.959, 1.689, 10.795], [1.238, 4.073, 6.045], [2.177, 0.593, 8.657], [4.113, 4.438, 7.836], [4.2, 1.337, 12.432], [6.049, 7.687, 5.848], [4.314, 9.537, 10.963], [2.629, 0.649, 5.467], [8.323, 9.35, 10.042], [5.134, 0.207, 11.725], [6.734, 9.429, 7.849], [9.28, 9.691, 7.664], [1.032, 0.646, 7.535], [7.594, 2.854, 10.761], [1.412, 3.049, 11.841], [2.125, 7.772, 11.287], [10.432, 10.447, 5.366], [4.257, 4.004, 6.278], [9.092, 6.185, 13.428], [8.727, 2.677, 18.844], [10.413, 6.891, 12.824], [9.912, 7.819, 11.564], [0.467, 5.274, 8.677], [1.304, 0.855, 15.694], [6.215, 5.546, 14.068], [1.201, 9.725, 15.619], [6.55, 6.152, 6.162], [5.231, 9.544, 22.736], [7.696, 8.125, 21.394], [2.681, 9.668, 22.849], [10.33, 1.455, 15.388], [7.429, 1.025, 17.029], [-0.094, 0.945, 20.768], [8.513, 5.324, 15.171], [10.204, 9.695, 22.892], [9.532, 1.121, 22.539], [10.187, 5.335, 18.105], [0.009, 7.931, 20.895], [10.417, 4.805, 15.479], [9.299, 4.458, 22.406], [3.8, 6.43, 14.983], [1.069, 7.182, 16.481], [7.217, 10.215, 19.279], [3.326, 9.325, 14.036], [-0.144, 4.534, 20.674], [2.792, 6.325, 22.777], [7.72, 4.273, 21.222], [3.065, 0.811, 18.662], [0.296, 2.784, 22.686], [8.165, 6.151, 22.867], [6.452, 9.729, 21.166], [1.968, 9.713, 19.213], [3.81, 4.675, 13.076], [5.027, 4.826, 20.692], [9.904, 8.669, 16.0], [5.26, 1.069, 20.93], [3.515, 8.037, 18.953], [3.935, 8.007, 22.288], [1.625, 2.78, 21.16], [4.544, 0.462, 14.528], [2.448, 8.034, 20.873], [1.337, 9.731, 21.243], [7.038, 5.09, 16.91], [3.987, 0.821, 22.54], [6.16, 2.994, 16.447], [6.56, 8.122, 17.606], [9.358, 7.8, 22.444], [0.105, 6.21, 22.748], [5.065, 7.962, 20.576], [2.526, 4.572, 20.933], [4.506, 1.12, 16.894], [5.513, 1.511, 23.548], [8.722, 0.668, 18.56], [5.705, 9.566, 15.473], [8.383, 2.73, 23.248], [6.661, 6.099, 21.35], [8.86, 4.543, 19.194], [7.771, 0.641, 21.818], [4.95, 3.508, 18.014], [4.055, 4.708, 22.442], [8.366, 1.332, 14.914], [8.379, 1.481, 12.957], [4.568, 9.922, 18.962], [2.328, 6.327, 19.194], [3.212, 2.785, 22.611], [9.636, 9.743, 17.617], [2.315, 4.52, 17.142], [2.632, 2.727, 19.306], [5.284, 6.537, 22.724], [2.465, 0.916, 21.019], [1.419, 6.235, 21.179], [3.588, 4.608, 18.933], [5.851, 10.162, 13.039], [5.744, 4.064, 23.228], [3.536, 8.586, 17.047], [2.682, 8.024, 15.393], [8.021, 3.303, 15.525], [5.898, 10.002, 17.4], [6.573, 2.578, 22.308], [8.593, 9.752, 14.893], [7.007, 8.976, 13.998], [6.426, 6.307, 12.291], [1.766, 1.335, 17.208], [1.305, 0.368, 12.189], [3.447, 3.07, 12.067], [0.853, 5.451, 16.797], [0.818, 7.799, 13.815], [7.386, 8.027, 12.266], [6.419, 6.442, 17.875], [8.728, 7.076, 16.036], [4.63, 3.876, 15.414], [2.605, 1.48, 14.878], [4.714, 6.311, 18.308], [1.92, 9.168, 12.634], [3.039, 5.951, 11.738], [7.38, 6.035, 19.36], [3.085, 2.869, 16.31]]}, "run_times": ["melt and quench of 2 cells with the learned potential PET-MAD, 64 runs (162 atoms): 1,965 to 5,062 s each on 4 vCPUs (AMD EPYC, Intel Xeon).", "r²SCAN relaxation, 128 runs (162 atoms): 95 to 1,274 s each on 16 vCPUs (AMD EPYC, Intel Xeon).", "HSE06 single point, 3 runs (162 atoms): 422 to 584 s each on 16 vCPUs (AMD EPYC)."]}